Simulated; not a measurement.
{"formula": "Ba3Zn2Bi2Sb2", "space_group": "C2/m", "property": "band gap", "method": {"name": "HSE06, without phonons or spin–orbit coupling, but for the values that name the coupling", "program": "dft", "known_error": "In our tests HSE06 closed several narrow gaps, of up to 0.3 eV, and an optical one of 0.75 eV. A zero can also be false where the real crystal has a lower symmetry."}, "values": {"band_gap_eV": 0.0, "band_gap_with_spin_orbit_eV": 0.0}, "structure": {"cell": {"a": 17.979, "b": 4.838, "c": 7.654, "beta": 113.34}, "sites": [["Ba", "2a", 0, 0, 0], ["Ba", "4i", 0.1411, 0, 0.6015], ["Zn", "4i", 0.3346, 0, 0.0416], ["Bi", "4i", 0.2069, 0, 0.1757], ["Sb", "4i", 0.4932, 0, 0.3096]], "relaxed_in": "r²SCAN+rVV10", "starting_structure": "a calculated one from the Open Quantum Materials Database"}, "ground_state": {"method": "r²SCAN+rVV10", "program": "dft", "energy_above_hull_meV_per_atom": 29, "band_gap_eV": 0.0, "band_gap_with_spin_orbit_eV": 0.0, "magnetic_order": "none"}, "notes_on_the_results": {"notes": ["The valence and conduction bands overlap, by at least 0.14 eV.", "When HSE06 is made self-consistent with spin–orbit coupling, any gap is still under 0.05 eV."]}, "run_times": {"this_property": ["HSE06 single point with band energies (9 atoms, 48 k-points, bands at 11 k-points): 25 s on 16 vCPUs (AMD EPYC).", "HSE06+SOC single point with band energies (9 atoms, 48 k-points, bands at 4 k-points): 2.6 min on 32 vCPUs (AMD EPYC).", "Together these used 89 vCPU-minutes."]}}